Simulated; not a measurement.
{"formula": "Ru2CrSn", "space_group": "Fm-3m", "property": "Bader charges", "method": {"name": "r²SCAN, with Bader's analysis of the density", "program": "our DFT code", "known_error": "In our tests on over 100 crystals, our DFT code's and VASP's mean charges of an element differed by 0.01 e in the median, and by about 0.3 e at most, in perchlorates, where our DFT code's match a calculation with all the electrons."}, "notes": ["A Bader charge is not an oxidation state: in a salt it's usually smaller, and in an alloy it also counts how the atoms share the space.", "Our own script averages the atoms' charges, and gives any maximum of the density on a bond between two like atoms of a non-metal or metalloid to those atoms.", "Electrons between the atoms, as in an electride, count as an atom's unless the density has a maximum there.", "The values leave out spin–orbit coupling.", "The remaining notes are on the crystal's structure and ground state.", "r²SCAN can give a metal moments that are too large, or that the real one lacks, and can choose the wrong order."], "structure": {"cell": {"a": 6.189}, "sites": [["Ru", "8c", 0.25, 0.25, 0.25], ["Cr", "4a", 0, 0, 0], ["Sn", "4b", 0.5, 0.5, 0.5]], "relaxed_in": "r²SCAN", "starting_structure": "a calculated one from the Materials Cloud three-dimensional crystals database, as copied in the data set Massive Atomic Diversity"}, "values": {"mean_charges_e": {"Ru": -0.75, "Cr": 0.93, "Sn": 0.57}, "mean_basin_volumes_Å3": {"Ru": 17.2, "Cr": 10.1, "Sn": 14.7}}, "ground_state": {"method": "r²SCAN", "program": "our DFT code", "energy_above_hull_meV_per_atom": 0, "magnetic_order": "antiferromagnetic"}, "notes_on_the_results": {"notes": ["The remaining notes are on the crystal's structure and ground state.", "Spin–orbit coupling takes the ground state's density of states at the Fermi level from 0.04 to 0.43 per eV per atom."]}, "run_times": {"this_property": ["Our DFT code, r²SCAN single point with Bader charges (16 atoms, 1,024 k-points, spin-polarised): 43 s on 16 vCPUs (AMD EPYC)."]}}